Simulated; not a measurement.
{"material": "amorphous Nb₀.₆Sc₀.₄O₂.₁ on GaN", "family": "amorphous insulators on GaN and silicon carbide", "design": {"channel": "GaN", "host": "Nb", "guest": "Sc", "share": 0.4, "nitrogen": 0}, "what": "one cell of amorphous Nb₀.₆Sc₀.₄O₂.₁", "formula": "Nb19Sc13O67", "method": "Quenched from the melt with the learned potential PET-MAD, which also gave the vibrations, and relaxed with its cell in r²SCAN (our DFT code). The gap with vibrations is from one snapshot, so its difference from the gap at rest is noisy. A gap is at Γ. It passes over one filled level for every 20 anions, and up to as many empty ones that are spread over fewer than ten atoms. Our DFT code is version 0.2.0, and VASP is version 6.6.1, in our patched build r10. PET-MAD gives forces in two ways, as the gradient of its energy and by a quicker direct prediction, which needn't agree with it. This cell was quenched with the gradient, and the glasses in the method's own check against measurements with the direct forces. The optical permittivity is from r²SCAN in VASP.", "check_against_measurements": {"summary": "Barriers for holes were compared with 18 photoemission values from three groups, mostly of simple oxides on GaN. A change of insulator within one group's values was 0.63 eV off, against 1.03 eV for predicting no change, but among the metal oxides alone it was hardly better than predicting no change. Barriers for electrons failed the same check (1.6 eV off, no better than no change), and oxynitrides, the interface's own dipole and the other properties are unchecked.", "properties": {"barrier for holes": {"bar": "missed, with an error in a change of 0.63 eV, where 0.5 was allowed and predicting no change gives 1.03", "least_change_taken_as_resolved": "0.65 eV"}}, "failed": {"barrier for electrons": "an error in a change of 1.63 eV, against a bar of 0.50 and 1.60 for predicting no change"}}, "known_limit": "Against 12 measured cases on GaN and SiC, ten of this method's conduction edges were within about 0.8 eV, as often high as low. MgO's was about 3 eV too low, and that of an oxide of Al and Ti 1.5 eV too high. So a change in the barrier for electrons between insulators was no better than predicting none.", "caveats": ["By our own rule, a cell is partly crystallised if its cations' strongest Bragg peak is over half a perfect crystal's. Glassy ones have 0.15 to 0.4 of it, and some lie between.", "The hybrid's gaps of these glasses can miss those of real films by about 2 eV either way. Silica's is 9.9 eV against a measured 8.9 (Afanas'ev and Stesmans, 2000), and MgO's barriers on GaN are 2.3 eV for holes and 0.1 for electrons, against a measured 1.2 and 2.8 (Supardan and colleagues, 2019)."], "quench_ps": 14.4, "partly_crystallised": false, "density_g_cm3": 3.837, "optical_permittivity_zz": 3.694, "gap_ev": {"r2scan": 3.807, "hse06": 4.852, "dielectric_dependent_pbe0": 5.811, "dielectric_dependent_pbe0_with_vibrations": 5.581}, "cations": {"Nb": {"anions_around": 5.474, "median_bond_angstrom": 1.966}, "Sc": {"anions_around": 5.769, "median_bond_angstrom": 2.111}}, "largest_force_left_ev_angstrom": 0.053, "structure_from_learned_potential": {"lattice_angstrom": [[11.413, 0.0, 0.0], [0.0, 11.413, 0.0], [0.0, 0.0, 11.413]], "sites_fractional": [["O", 0.3605, 0.5987, 0.8168], ["Nb", 0.4455, 0.0183, 0.0959], ["Nb", 0.0223, 0.2599, 0.1619], ["O", 0.1382, 0.9957, 0.5003], ["O", 0.2838, 0.6296, 0.5698], ["O", 0.2597, 0.5537, 0.2584], ["O", 0.0716, 0.9538, 0.719], ["Nb", 0.8029, 0.1818, 0.514], ["O", 0.5276, 0.9613, 0.9636], ["O", 0.7135, 0.9756, 0.8128], ["Sc", 0.3681, 0.2662, 0.7654], ["O", 0.5084, 0.7735, 0.7496], ["O", 0.3109, 0.87, 0.8728], ["O", 0.7011, 0.0429, 0.5777], ["O", 0.9964, 0.2885, 0.0006], ["Nb", 0.5158, 0.6274, 0.8459], ["O", 0.9077, 0.6419, 0.8636], ["O", 0.2752, 0.486, 0.0161], ["Sc", 0.2019, 0.3966, 0.3204], ["O", 0.7185, 0.2212, 0.8722], ["O", 0.1407, 0.6764, 0.9481], ["Nb", 0.6286, 0.6355, 0.1006], ["O", 0.9783, 0.3407, 0.7655], ["O", 0.8156, 0.4093, 0.8959], ["Sc", 0.704, 0.8924, 0.9878], ["O", 0.865, 0.1345, 0.7214], ["O", 0.0322, 0.4132, 0.2529], ["O", 0.1833, 0.1784, 0.6119], ["Sc", 0.9523, 0.9829, 0.0664], ["O", 0.9717, 0.5689, 0.5003], ["Nb", 0.8086, 0.5742, 0.4735], ["Sc", 0.6214, 0.4318, 0.6204], ["O", 0.0139, 0.0999, 0.1794], ["O", 0.1271, 0.2252, 0.356], ["O", 0.7352, 0.9036, 0.3677], ["O", 0.5439, 0.8475, 0.5198], ["O", 0.9487, 0.086, 0.9164], ["Nb", 0.7005, 0.8806, 0.5182], ["O", 0.0908, 0.7554, 0.5799], ["O", 0.9428, 0.2762, 0.5149], ["O", 0.3628, 0.1487, 0.0538], ["Sc", 0.9012, 0.9661, 0.7872], ["Nb", 0.8998, 0.4973, 0.786], ["O", 0.862, 0.8795, 0.6207], ["O", 0.495, 0.5642, 0.5679], ["Sc", 0.8332, 0.7884, 0.2672], ["Nb", 0.9851, 0.7228, 0.9969], ["O", 0.9314, 0.0601, 0.4866], ["Sc", 0.6234, 0.3685, 0.9739], ["Sc", 0.4285, 0.7388, 0.5959], ["O", 0.8583, 0.2921, 0.188], ["Nb", 0.3212, 0.3134, 0.0318], ["O", 0.3599, 0.3843, 0.4126], ["O", 0.8213, 0.6091, 0.3088], ["Sc", 0.4451, 0.9469, 0.7909], ["O", 0.2352, 0.3136, 0.8889], ["O", 0.3355, 0.9034, 0.6396], ["O", 0.3214, 0.9128, 0.1248], ["O", 0.4595, 0.3158, 0.9089], ["O", 0.6039, 0.5097, 0.7826], ["Sc", 0.8781, 0.4773, 0.1934], ["Nb", 0.3603, 0.4572, 0.5544], ["O", 0.7045, 0.778, 0.1423], ["Sc", 0.7123, 0.1536, 0.1915], ["O", 0.6317, 0.2582, 0.0927], ["Nb", 0.0037, 0.8856, 0.5279], ["O", 0.7361, 0.7092, 0.5231], ["Nb", 0.6767, 0.1228, 0.7446], ["Nb", 0.3708, 0.5519, 0.1462], ["O", 0.7103, 0.4496, 0.4641], ["Nb", 0.8977, 0.241, 0.8667], ["Nb", 0.1181, 0.5868, 0.5805], ["Nb", 0.0706, 0.1685, 0.491], ["O", 0.8036, 0.5133, 0.6591], ["O", 0.7385, 0.1859, 0.3727], ["O", 0.9426, 0.8161, 0.1429], ["O", 0.5202, 0.5392, 0.9978], ["Nb", 0.248, 0.8116, 0.0033], ["O", 0.1697, 0.4567, 0.4917], ["O", 0.8768, 0.8563, 0.931], ["Sc", 0.2203, 0.496, 0.8484], ["O", 0.7228, 0.5051, 0.0995], ["O", 0.6201, 0.7267, 0.9489], ["O", 0.5517, 0.0484, 0.2079], ["O", 0.0748, 0.5441, 0.7345], ["Nb", 0.2146, 0.0132, 0.6685], ["O", 0.3027, 0.0872, 0.7828], ["O", 0.2762, 0.4123, 0.6966], ["O", 0.4692, 0.3429, 0.6281], ["O", 0.7771, 0.0161, 0.0937], ["O", 0.9538, 0.5948, 0.0876], ["O", 0.1969, 0.2964, 0.1483], ["O", 0.7005, 0.2618, 0.6265], ["O", 0.5163, 0.618, 0.2177], ["O", 0.0962, 0.8797, 0.0112], ["O", 0.9579, 0.8216, 0.3935], ["O", 0.5161, 0.111, 0.743], ["O", 0.3548, 0.6966, 0.0582], ["O", 0.4199, 0.3902, 0.1482]]}, "structure_after_r2scan": {"lattice_angstrom": [[11.39, -0.005, -0.236], [-0.005, 11.21, -0.124], [-0.236, -0.124, 11.605]], "sites_fractional": [["O", 0.3555, 0.6005, 0.8224], ["Nb", 0.4564, 0.0329, 0.0955], ["Nb", 0.0273, 0.2654, 0.1457], ["O", 0.1431, 0.993, 0.5197], ["O", 0.2835, 0.6364, 0.5626], ["O", 0.2673, 0.5544, 0.2592], ["O", 0.074, 0.9517, 0.7294], ["Nb", 0.8089, 0.1824, 0.5118], ["O", 0.5339, 0.9679, 0.9654], ["O", 0.7153, 0.9692, 0.8069], ["Sc", 0.3343, 0.2753, 0.7563], ["O", 0.5087, 0.7692, 0.7489], ["O", 0.3075, 0.8721, 0.8715], ["O", 0.7084, 0.0398, 0.5667], ["O", 0.0014, 0.2985, 0.9898], ["Nb", 0.5137, 0.623, 0.8428], ["O", 0.8965, 0.6407, 0.8784], ["O", 0.2669, 0.4913, 0.0222], ["Sc", 0.2075, 0.3916, 0.3149], ["O", 0.7117, 0.2201, 0.8578], ["O", 0.1367, 0.6779, 0.9518], ["Nb", 0.6305, 0.6333, 0.096], ["O", 0.9662, 0.3412, 0.7605], ["O", 0.8134, 0.4088, 0.8945], ["Sc", 0.7071, 0.8925, 0.9832], ["O", 0.8653, 0.1307, 0.7202], ["O", 0.0335, 0.4072, 0.2515], ["O", 0.1929, 0.1822, 0.6304], ["Sc", 0.9534, 0.9868, 0.0688], ["O", 0.9698, 0.5441, 0.5222], ["Nb", 0.8099, 0.5626, 0.4778], ["Sc", 0.6156, 0.4272, 0.6218], ["O", 0.0235, 0.1069, 0.1779], ["O", 0.1441, 0.2203, 0.3762], ["O", 0.7349, 0.888, 0.3606], ["O", 0.5464, 0.8449, 0.5154], ["O", 0.9417, 0.0881, 0.919], ["Nb", 0.7035, 0.8734, 0.5091], ["O", 0.0882, 0.7425, 0.593], ["O", 0.9506, 0.2783, 0.5203], ["O", 0.3592, 0.1567, 0.0543], ["Sc", 0.9026, 0.9629, 0.7901], ["Nb", 0.8919, 0.5015, 0.7867], ["O", 0.866, 0.8767, 0.621], ["O", 0.4955, 0.5652, 0.5702], ["Sc", 0.846, 0.7794, 0.2677], ["Nb", 0.9851, 0.724, 0.0064], ["O", 0.9375, 0.0592, 0.4902], ["Sc", 0.6177, 0.3626, 0.9637], ["Sc", 0.4283, 0.7431, 0.5918], ["O", 0.8563, 0.2918, 0.1689], ["Nb", 0.321, 0.3203, 0.022], ["O", 0.3677, 0.3877, 0.4092], ["O", 0.8274, 0.599, 0.3164], ["Sc", 0.4525, 0.9428, 0.7988], ["O", 0.2227, 0.3296, 0.879], ["O", 0.3376, 0.9016, 0.6471], ["O", 0.335, 0.9237, 0.12], ["O", 0.4439, 0.3148, 0.9028], ["O", 0.5966, 0.4939, 0.7881], ["Sc", 0.8766, 0.4748, 0.1928], ["Nb", 0.3549, 0.4639, 0.5474], ["O", 0.7214, 0.771, 0.133], ["Sc", 0.7187, 0.1603, 0.184], ["O", 0.622, 0.2429, 0.0734], ["Nb", 0.0086, 0.8778, 0.5392], ["O", 0.7404, 0.703, 0.5227], ["Nb", 0.6755, 0.1142, 0.7293], ["Nb", 0.3724, 0.5571, 0.1486], ["O", 0.7057, 0.4406, 0.4674], ["Nb", 0.8912, 0.2431, 0.8615], ["Nb", 0.1242, 0.5697, 0.5935], ["Nb", 0.0791, 0.1694, 0.502], ["O", 0.787, 0.5184, 0.6635], ["O", 0.7519, 0.1881, 0.3681], ["O", 0.9532, 0.8234, 0.1497], ["O", 0.5152, 0.5403, 0.994], ["Nb", 0.2507, 0.8219, 0.0042], ["O", 0.1731, 0.4606, 0.4768], ["O", 0.8792, 0.8575, 0.9368], ["Sc", 0.2066, 0.5155, 0.8575], ["O", 0.7195, 0.4967, 0.0959], ["O", 0.6161, 0.7264, 0.9481], ["O", 0.5593, 0.0578, 0.2135], ["O", 0.0586, 0.5521, 0.7466], ["Nb", 0.2185, 0.0094, 0.6841], ["O", 0.3121, 0.0919, 0.7947], ["O", 0.2424, 0.4459, 0.6808], ["O", 0.4463, 0.3486, 0.6373], ["O", 0.779, 0.0173, 0.093], ["O", 0.9545, 0.5971, 0.0979], ["O", 0.1988, 0.298, 0.1464], ["O", 0.697, 0.2581, 0.6187], ["O", 0.5236, 0.6253, 0.2129], ["O", 0.0988, 0.8859, 0.0143], ["O", 0.965, 0.8154, 0.4012], ["O", 0.5185, 0.0893, 0.7216], ["O", 0.3502, 0.7015, 0.0629], ["O", 0.4244, 0.3929, 0.1394]]}, "run_times": ["r²SCAN and HSE06 on the channel's crystal in our DFT code (4 atoms): 11 s on 16 vCPUs (Intel Xeon).", "melt and quench of the insulator on the channel with PET-MAD, 10 runs (282 atoms): 1,311 to 2,755 s each on 16 vCPUs (AMD EPYC).", "r²SCAN relaxation of the stack in our DFT code, 10 runs (372 atoms): 383 to 1,367 s each on 16 vCPUs (AMD EPYC, Intel Xeon).", "melt, quench and vibrations of the glass with PET-MAD, on its energy's gradient, 6 runs (99 atoms): 1,687 to 1,873 s each on 4 vCPUs (Intel Xeon).", "r²SCAN relaxation of the glass in our DFT code, 6 runs (99 atoms): 183 to 858 s each on 16 vCPUs (AMD EPYC, Intel Xeon).", "levels of the glass in our DFT code, once with HSE06 and twice with dielectric-dependent PBE0, 6 runs (99 atoms): 219 to 718 s each on 16 vCPUs (AMD EPYC, Intel Xeon)."]}